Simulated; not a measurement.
{"formula": "Cs2Cu2Si8O19", "space_group": "P2_1/m", "property": "magnetic ground state among collinear orders", "method": {"name": "r²SCAN+U (U = 3 eV on Cu)", "program": "dft", "known_error": "It can choose the wrong order, or give one to a crystal that really has none, and on three antiferromagnets of divalent Cu in our tests, r²SCAN with a U made the strongest coupling 1.3 to 1.9 times the measured one. Its competing phases and elements may have used any of our builds. Put on one zero, their energies agreed within 0.13 meV per atom in nine of ten, but about one magnetic run in fifty ended in another state."}, "notes": ["The moments are spins alone, and a site's is that within a sphere whose radius is about 0.4 of its atom's shortest bond.", "A label such as O8 counts that element's sites, in the structure's order.", "In our tests on ten oxides and oxychlorides of divalent Cu, the gap in r²SCAN with a U missed measured ones by 0.4 eV on average, and was from 1.0 too narrow to 0.4 too wide."], "caution": "Some of these results are doubtful; see the notes after them.", "structure": {"cell": {"a": 9.962, "b": 8.529, "c": 11.729, "beta": 94.85}, "sites": [["Cs", "2e", 0.0086, 0.25, 0.5465], ["Cs", "2e", 0.4029, 0.25, 0.021], ["Cu", "4f", 0.3498, 0.0067, 0.5156], ["Si", "4f", 0.0568, 0.0656, 0.8853], ["Si", "4f", 0.1707, 0.07, 0.2805], ["Si", "4f", 0.2972, 0.5645, 0.7676], ["Si", "4f", 0.4361, 0.5672, 0.2636], ["O", "2a", 0, 0, 0], ["O", "2e", 0.0909, 0.25, 0.9021], ["O", "2e", 0.1251, 0.25, 0.2504], ["O", "2e", 0.6005, 0.25, 0.7599], ["O", "2e", 0.669, 0.25, 0.2186], ["O", "4f", 0.0512, 0.5428, 0.223], ["O", "4f", 0.1968, 0.5213, 0.8663], ["O", "4f", 0.1937, 0.0321, 0.4128], ["O", "4f", 0.2437, 0.5087, 0.6434], ["O", "4f", 0.3063, 0.0357, 0.2135], ["O", "4f", 0.4407, 0.0219, 0.8136], ["O", "4f", 0.475, 0.5268, 0.3961]], "relaxed_in": "r²SCAN+U (U = 3 eV on Cu)", "starting_structure": "a calculated one from the Materials Project"}, "values": {"magnetic_order": "antiferromagnetic", "kind_of_order_is_decided_in_this_method": true, "net_moment_μB_per_formula_unit": 0.0, "site_moments_μB": {"Cu": [0.73, -0.73], "O8": [0.05, -0.05], "O9": [0.05, -0.05]}, "list_of_orders": [{"order": "the ground state's order (spins opposed in all of the Cu–Cu pairs at 3.03 Å, all at 4.16 Å, all at 6.96 Å and all at 11.50 Å)", "energy_meV_per_magnetic_atom": -7.3}, {"order": "spins opposed in all of the Cu–Cu pairs at 3.03 Å, all at 4.16 Å, all at 6.96 Å and none at 11.50 Å", "energy_meV_per_magnetic_atom": -7.3}, {"order": "spins opposed in all of the Cu–Cu pairs at 3.03 Å, all at 4.16 Å, none at 6.96 Å and all at 11.50 Å", "energy_meV_per_magnetic_atom": -7.3}, {"order": "spins opposed in all of the Cu–Cu pairs at 3.03 Å, all at 4.16 Å, none at 6.96 Å and none at 11.50 Å", "energy_meV_per_magnetic_atom": -7.3}, {"order": "parallel spins", "energy_meV_per_magnetic_atom": 0}]}, "ground_state": {"method": "r²SCAN+U", "program": "dft", "energy_above_hull_meV_per_atom": 0}, "notes_on_the_results": {"notes": ["By their coarse meshes of k-points, the list's energies can be several meV off.", "Spins are opposed in all of the Cu–Cu pairs at 3.05 Å and in all at 4.15 Å. The spins form alternating (210) layers, 2.2 Å apart.", "This is the lowest state found from 20 collinear starts. The list's distances and energies, per Cu, are from rougher runs with fewer k-points, on the structure relaxed from parallel spins. With the two compared states relaxed and with the full k-points, this state lies 8.4 meV per Cu below parallel spins. The list leaves out further states, from −7.3 up.", "The electrons with a U may settle in several states, and this is the lowest that a search found in this cell."]}}